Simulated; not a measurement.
{"formula": "C4H10ClNO", "space_group": "P-1", "property": "orbital make-up of the electronic states", "method": {"name": "r²SCAN+rVV10, with Löwdin's projections of the states", "program": "our DFT code", "known_error": "In our tests on 61 crystals, our DFT code and VASP agreed within 0.05 eV on a centre and 1 point on a share nine times in ten, but another choice of orbitals often changes a share by 10 to 60% of itself, and typically moves a centre by 0.1 eV, or by 0.3 for an early metal's d and 0.7 for a metal's p."}, "notes": ["Our DFT code projects the states on free atoms' orbitals, made orthogonal by Löwdin's method, and our own script averages over energy, so counts and shares are approximate.", "A shell's centre is the mean energy of the middle 80% of its filled states, over all its element's atoms, and its marks are the means around their 10% and 90% points. Its count includes its share of the bonds, so a formally empty shell has one too.", "What a shell has below the lowest energy that is counted, as in the 2s bands of N, O and F, is left out, so its count can be short.", "Energies are from the valence-band top, and states are counted down to −12 eV. A shell may have gaps between its marks, so its centre is a mean and needn't be a level. Weight in a distant band can pull a mark far out, and the centre too.", "The shares of the highest filled and the lowest empty state are means over any states that are degenerate with them. Those within 0.3 eV can differ, since a flatter band nearby can outweigh that state.", "The rest of the states lies in shells that aren't named, such as most elements' outer s, or in no orbital, as between the atoms.", "The remaining notes are on the crystal's structure and ground state.", "In a crystal of molecules, the gap in r²SCAN+rVV10 was typically 35 to 45% narrower than by G₀W₀ in our tests."], "structure": {"cell": {"a": 4.956, "b": 7.762, "c": 8.14, "alpha": 99.5, "beta": 104.37, "gamma": 93.8}, "sites": [["C", "2i", 0.0616, 0.3045, 0.3681], ["C", "2i", 0.0724, 0.1569, 0.2169], ["C", "2i", 0.0858, 0.4373, 0.2517], ["C", "2i", 0.2334, 0.8346, 0.4992], ["H", "2i", 0.0825, 0.4785, 0.7681], ["H", "2i", 0.0535, 0.826, 0.387], ["H", "2i", 0.1051, 0.9455, 0.8257], ["H", "2i", 0.149, 0.7246, 0.9872], ["H", "2i", 0.232, 0.3181, 0.4858], ["H", "2i", 0.202, 0.2898, 0.0307], ["H", "2i", 0.2903, 0.5124, 0.2801], ["H", "2i", 0.2707, 0.1008, 0.2287], ["H", "2i", 0.2591, 0.9635, 0.5834], ["H", "2i", 0.4199, 0.8174, 0.4534], ["O", "2i", 0.1983, 0.6971, 0.5911], ["N", "2i", 0.05, 0.2895, 0.0992], ["Cl", "2i", 0.453, 0.2407, 0.8637]], "relaxed_in": "r²SCAN+rVV10", "starting_structure": "a measured one from the Crystallography Open Database"}, "values": {"filled_shells": {"C 2p": {"electrons_per_atom": 2.8, "centre_eV": -4.82, "lower_mark_eV": -8.2, "upper_mark_eV": -2.1}, "H 1s": {"electrons_per_atom": 0.7, "centre_eV": -5.4, "lower_mark_eV": -9.9, "upper_mark_eV": -2.0}, "O 2p": {"electrons_per_atom": 4.5, "centre_eV": -3.38, "lower_mark_eV": -8.2, "upper_mark_eV": -0.2}, "N 2p": {"electrons_per_atom": 3.5, "centre_eV": -6.38, "lower_mark_eV": -8.9, "upper_mark_eV": -2.6}, "Cl 3p": {"electrons_per_atom": 5.7, "centre_eV": -0.59, "lower_mark_eV": -1.4, "upper_mark_eV": -0.2}}, "shares_within_0.3_eV_of_the_valence_band_top_percent": {"Cl 3p": 44, "O 2p": 34, "C 2p": 10, "H 1s": 8, "N 2p": 2, "the rest": 2}, "shares_within_0.3_eV_of_the_conduction_band_bottom_percent": {"C 2p": 36, "H 1s": 21, "N 2p": 3, "O 2p": 1, "Cl 3p": 1, "the rest": 39}, "shares_of_the_highest_filled_state_percent": {"Cl 3p": 52, "O 2p": 29, "C 2p": 8, "H 1s": 6, "N 2p": 3, "the rest": 2}, "shares_of_the_lowest_empty_state_percent": {"C 2p": 40, "H 1s": 16, "N 2p": 4, "O 2p": 2, "the rest": 38}}, "ground_state": {"method": "r²SCAN+rVV10", "program": "our DFT code", "energy_above_hull_meV_per_atom": 217, "magnetic_order": "none"}, "notes_on_the_results": {"notes": ["The remaining notes are on the crystal's structure and ground state.", "Its volume ends 5% smaller than in the measured structure from which it began. The calculation leaves out thermal and zero-point expansion.", "Another structure of this formula, a measured one (COD 2102701) in space group P2_1/c, made of separate Cl and C₄H₁₀ON groups whose atoms are bonded differently, lies 58 meV per atom below the crystal."]}, "run_times": {"this_property": ["Our DFT code, r²SCAN+rVV10 single point with density of states (34 atoms, 96 k-points, 672-point k-mesh for the density of states): 47 s on 16 vCPUs (AMD EPYC)."]}}